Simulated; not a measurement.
{"material": "amorphous SiO₂/largely crystalline HfO₂ with an oxide layer of 75% Ti and 25% Tc", "family": "dipole layers between amorphous silica and largely crystalline hafnia", "design": {"dopant": "Tc", "codopant": "Ti", "share": 75}, "added_cations_1e14_per_cm2": {"Tc": 1.81, "Ti": 5.44}, "method": "Learned potentials made this structure. NEP89 quenched the two films, and PET-MAD relaxed them, and then, with every mass set to 25 u, melted the middle of the stack at 5000 K, held it at 3200 K for 4.5 ps, cooled it to 1400 K in 9 ps and then to 100 K, and relaxed it. r²SCAN at 500 eV (PAW, Γ point, dipole correction) then relaxed it for up to 12 steps, towards 0.12 eV/Å. Atoms tagged 0 stayed where the potentials put them, and those tagged 2 moved as one body. The undoped stacks' and crystalline oxides' values were calculated beforehand in the DFT code, with the same PAW files. A threshold shift is the vacuum step of a blank, which is the same stack with a layer of HfO₂, less this stack's. In trials with Tc alone, no chain of bonds joined the silica to the hafnia in 8 of 11 cells. The shift of such a cell is that of two separate faces with the oxide between them, and not of a bonded gate stack.", "check_against_measurements": "This method missed its check: for six elements, differences between mean shifts were 0.32 V off, where 0.25 was allowed and predicting no change gives 0.44. That supports a large change's direction, and not its size. The other quantities are unchecked. No measured shift was compared for Tc. Measured with Ti alone, in other stacks: about +0.25 V for 1 nm of its oxide (Maeng et al., Applied Physics Letters 96, 082905, 2010).", "limits": "There is no silicon channel, gate metal or fixed charge, and the layer was put at the interface by hand. The potentials have no explicit long-range electrostatics. PET-MAD's energies favour large dipoles more than r²SCAN's do, so it probably exaggerates differences between layers. The slab's free faces can set its gap. The melt's height is fixed by an assumed volume for each oxide, which the added thickness mostly repeats.", "note": "This is one small glass. Its step scatters from glass to glass by 0.6 to 1.2 V, depending on the layer, so only the mean of many is a prediction. A state's shares are as the DFT code divides it among the atoms, and another division would give other shares.", "zero_of_the_shifts": "The blank only adds HfO₂ to HfO₂, which should shift nothing, yet its vacuum step lies 0.26 ± 0.05 V from that of the stack with no layer, for an unknown cause. So the zero of these shifts is unsure by about that much, and those from the blank were mostly more negative than the measured ones.", "threshold_shift_of_all_cells_V": {"mean": -0.349, "standard_error": 0.079, "cells": 114, "mean_from_the_stack_with_no_layer": -0.101}, "r2SCAN": {"vacuum_step_hafnia_less_silica_eV": -1.2, "slab_gap_eV": 1.461, "highest_filled_state_shares": {"O": 0.96, "Si": 0.0, "Hf": 0.04, "Ti": 0.0, "Tc": 0.0}, "lowest_empty_state_shares": {"O": 0.49, "Si": 0.0, "Hf": 0.01, "Ti": 0.02, "Tc": 0.48}, "threshold_shift_V": -0.182, "largest_force_left_eV_per_angstrom": 3.294, "dopants": {"Tc": {"effective_coordination_number": 3.59, "oxygen_bond_angstrom": 1.689, "share_of_its_oxygens_on_Si": 0.0, "share_of_its_oxygens_on_Hf": 0.43}, "Ti": {"effective_coordination_number": 3.9, "oxygen_bond_angstrom": 1.835, "share_of_its_oxygens_on_Si": 0.38, "share_of_its_oxygens_on_Hf": 0.52}}, "Si_O_Si_bridges": 43, "oxygens_on_one_Si": 10, "O_O_bonds": 0}, "structure_from_the_learned_potentials": {"cell_angstrom": [10.5, 10.5, 30.0], "elements": "O O O O O O O O Si O Si O O O Si O Si O O Si O Si O O Si Si Si O O O Si O O O Si O Si O O O Si O O O O O O O O Si Si Si Si O Si O O O O Si O O Si O Si O Si O O O Si Si Hf O O Hf Hf O O O O Hf O O O O O Hf O Hf O O O O Hf O O Hf O Hf O Hf O O O O O O Hf O O O O Hf Hf Hf O Hf O O Hf O O O Hf O Hf O O O Hf Hf O O Hf O Hf O O O Hf O Hf O Ti O O Tc O O O O Ti O Ti O O O O O O O O O O Ti O Ti Tc Ti O", "tags": "001010101101101100101000000111100101010101101000101000101111001110101011212122221212212111121121211212122211222212112122112122122122112111121211111111111111111111111111111", "positions_angstrom": [[5.346, 7.885, 5.607], [6.791, 5.822, 6.008], [4.922, 1.955, 12.522], [0.037, 2.566, 6.823], [5.693, 5.696, 11.741], [3.437, 4.273, 8.242], [6.904, 0.122, 17.187], [1.665, 0.792, 5.855], [3.322, 7.532, 11.328], [6.566, 1.558, 10.309], [1.586, 2.216, 6.617], [7.112, 4.988, 9.764], [8.305, 9.991, 10.449], [2.336, 8.826, 7.354], [7.826, 0.839, 9.614], [1.975, 3.657, 10.269], [7.77, 0.373, 6.456], [4.191, 5.452, 5.984], [2.92, 5.912, 11.396], [1.474, 7.513, 7.83], [1.759, 9.733, 19.022], [8.383, 5.905, 6.277], [7.542, 0.557, 8.051], [5.347, 9.317, 7.804], [9.937, 8.491, 6.067], [5.214, 8.133, 8.918], [2.143, 9.734, 5.992], [0.446, 5.422, 12.014], [2.001, 8.46, 11.6], [3.944, 8.084, 9.915], [9.812, 0.143, 10.654], [5.153, 6.782, 8.003], [8.458, 3.424, 8.143], [2.027, 3.763, 12.926], [2.932, 2.97, 9.057], [4.272, 7.767, 12.594], [5.375, 6.476, 6.406], [4.628, 10.441, 11.385], [8.534, 5.994, 7.902], [0.464, 9.814, 9.837], [9.028, 3.075, 6.645], [8.423, 5.554, 15.885], [9.776, 5.094, 9.937], [8.937, 9.77, 6.157], [10.049, 7.676, 10.994], [9.098, 7.178, 5.531], [3.725, 9.862, 5.551], [1.899, 6.135, 7.05], [9.322, 1.536, 9.91], [8.52, 4.809, 9.013], [6.834, 6.25, 10.757], [2.922, 4.879, 6.811], [5.168, 9.394, 6.175], [10.449, 7.977, 7.522], [1.337, 3.341, 14.344], [0.84, 8.941, 5.288], [6.461, 7.649, 9.95], [0.268, 4.441, 14.919], [10.392, 0.234, 12.142], [10.015, 5.258, 16.092], [6.382, 10.398, 5.742], [2.355, 1.893, 8.004], [0.874, 8.379, 10.455], [4.114, 2.204, 9.861], [1.856, 4.668, 11.581], [8.192, 1.866, 5.948], [4.37, 0.416, 12.972], [2.261, 3.598, 6.019], [1.519, 7.315, 9.403], [8.988, 4.465, 5.793], [9.726, 6.111, 11.216], [5.076, 1.478, 10.935], [3.972, 2.53, 24.287], [7.582, 8.139, 18.409], [2.683, 4.283, 24.657], [0.406, 0.65, 19.392], [1.306, 4.282, 23.187], [0.184, 9.532, 22.89], [7.964, 6.025, 22.696], [7.958, 9.527, 22.696], [3.906, 4.243, 20.421], [3.969, 9.53, 24.287], [3.041, 5.336, 16.826], [5.437, 6.031, 22.889], [5.123, 7.78, 24.708], [4.56, 3.004, 17.873], [2.71, 9.53, 22.704], [5.343, 0.948, 18.545], [4.371, 4.861, 14.242], [8.427, 3.153, 18.358], [7.378, 5.06, 18.666], [7.928, 7.779, 24.648], [4.414, 0.359, 16.793], [9.802, 6.438, 19.778], [1.306, 7.783, 23.188], [3.063, 7.898, 17.624], [2.678, 0.78, 24.658], [3.101, 9.662, 20.565], [1.604, 7.956, 20.98], [3.974, 6.03, 24.285], [9.715, 9.569, 19.954], [6.558, 4.282, 23.182], [6.535, 4.449, 21.022], [10.369, 7.783, 24.712], [5.125, 4.281, 24.709], [2.68, 7.783, 24.66], [4.515, 9.58, 19.076], [9.259, 3.903, 20.065], [9.217, 9.53, 24.279], [2.714, 6.034, 22.703], [0.187, 2.532, 22.891], [5.433, 9.532, 22.892], [1.27, 2.609, 19.177], [9.219, 2.531, 24.28], [4.211, 3.801, 15.932], [0.458, 8.013, 19.266], [5.12, 0.781, 24.711], [2.705, 2.635, 20.637], [7.927, 0.783, 24.644], [10.367, 0.781, 24.708], [8.004, 5.747, 20.554], [1.766, 6.238, 19.105], [7.93, 4.283, 24.657], [6.882, 7.419, 20.936], [6.55, 0.782, 23.179], [7.961, 2.539, 22.696], [5.779, 8.063, 19.407], [0.19, 6.033, 22.896], [10.372, 4.28, 24.71], [1.527, 0.8, 21.081], [1.304, 0.782, 23.186], [9.219, 6.029, 24.282], [6.817, 10.268, 19.74], [0.531, 1.937, 14.195], [6.553, 7.782, 23.178], [4.164, 7.944, 20.915], [0.481, 4.66, 19.371], [5.746, 2.547, 15.247], [3.531, 7.348, 15.036], [2.712, 2.528, 22.705], [3.146, 6.221, 20.595], [5.434, 2.532, 22.891], [5.547, 4.298, 19.169], [5.472, 5.65, 16.617], [0.978, 0.295, 13.594], [10.126, 4.399, 17.507], [8.191, 6.267, 11.7], [7.44, 2.528, 14.766], [2.512, 3.044, 15.414], [5.242, 10.257, 14.179], [6.45, 6.812, 14.31], [8.292, 2.83, 16.28], [5.629, 9.942, 15.974], [10.137, 9.093, 17.585], [7.092, 6.825, 15.935], [6.696, 2.483, 19.02], [1.509, 4.398, 21.095], [7.863, 1.025, 14.153], [9.199, 1.266, 18.531], [5.542, 8.128, 16.683], [4.783, 6.274, 19.138], [0.194, 6.739, 16.23], [7.767, 3.702, 13.625], [0.414, 9.509, 14.751], [8.23, 8.29, 15.664], [8.145, 9.842, 18.645], [2.786, 0.364, 13.34], [5.029, 6.243, 13.312], [3.904, 6.865, 16.598], [10.012, 8.436, 15.917], [4.024, 1.184, 20.217]]}, "structure_after_r2SCAN": {"cell_angstrom": [10.5, 10.5, 30.0], "elements": "O O O O O O O O Si O Si O O O Si O Si O O Si O Si O O Si Si Si O O O Si O O O Si O Si O O O Si O O O O O O O O Si Si Si Si O Si O O O O Si O O Si O Si O Si O O O Si Si Hf O O Hf Hf O O O O Hf O O O O O Hf O Hf O O O O Hf O O Hf O Hf O Hf O O O O O O Hf O O O O Hf Hf Hf O Hf O O Hf O O O Hf O Hf O O O Hf Hf O O Hf O Hf O O O Hf O Hf O Ti O O Tc O O O O Ti O Ti O O O O O O O O O O Ti O Ti Tc Ti O", "tags": "001010101101101100101000000111100101010101101000101000101111001110101011212122221212212111121121211212122211222212112122112122122122112111121211111111111111111111111111111", "positions_angstrom": [[5.346, 7.885, 5.607], [6.791, 5.822, 6.008], [5.107, 2.162, 12.435], [0.037, 2.566, 6.823], [5.807, 5.897, 11.854], [3.437, 4.273, 8.242], [7.262, 1.195, 17.273], [1.665, 0.792, 5.855], [3.378, 7.645, 11.335], [6.726, 1.798, 10.209], [1.586, 2.216, 6.617], [7.132, 5.021, 9.804], [8.457, 10.261, 10.558], [2.336, 8.826, 7.354], [7.952, 0.983, 9.55], [2.037, 3.688, 10.284], [7.77, 0.373, 6.456], [4.191, 5.452, 5.984], [3.011, 6.035, 11.319], [1.474, 7.513, 7.83], [2.216, 10.976, 18.818], [8.383, 5.905, 6.277], [7.542, 0.557, 8.051], [5.347, 9.317, 7.804], [9.937, 8.491, 6.067], [5.214, 8.133, 8.918], [2.143, 9.734, 5.992], [0.558, 5.465, 11.948], [2.03, 8.541, 11.601], [3.965, 8.188, 9.912], [9.991, 0.389, 10.542], [5.153, 6.782, 8.003], [8.458, 3.424, 8.143], [2.327, 3.938, 12.919], [2.932, 2.97, 9.057], [4.358, 8.022, 12.548], [5.375, 6.476, 6.406], [4.938, 10.562, 11.354], [8.534, 5.994, 7.902], [0.536, 9.87, 9.819], [9.028, 3.075, 6.645], [8.802, 5.821, 15.974], [9.804, 5.1, 9.906], [8.937, 9.77, 6.157], [10.103, 7.714, 10.974], [9.098, 7.178, 5.531], [3.725, 9.862, 5.551], [1.899, 6.135, 7.05], [9.485, 1.642, 9.617], [8.52, 4.809, 9.013], [6.911, 6.325, 10.758], [2.922, 4.879, 6.811], [5.168, 9.394, 6.175], [10.449, 7.977, 7.522], [1.674, 3.641, 14.376], [0.84, 8.941, 5.288], [6.503, 7.69, 9.918], [0.517, 4.731, 14.736], [10.698, 0.847, 11.909], [10.456, 5.778, 15.79], [6.382, 10.398, 5.742], [2.355, 1.893, 8.004], [0.917, 8.434, 10.442], [4.179, 2.242, 9.812], [1.999, 4.769, 11.544], [8.192, 1.866, 5.948], [4.61, 0.613, 12.913], [2.261, 3.598, 6.019], [1.545, 7.349, 9.403], [8.988, 4.465, 5.793], [9.818, 6.134, 11.168], [5.252, 1.624, 10.855], [4.51, 3.768, 24.079], [8.096, 9.556, 18.592], [3.221, 5.521, 24.449], [0.953, 1.965, 19.187], [1.844, 5.52, 22.979], [0.722, 10.77, 22.683], [8.502, 7.263, 22.489], [8.496, 10.765, 22.488], [4.454, 5.519, 20.32], [4.506, 10.768, 24.08], [3.342, 6.242, 16.797], [5.975, 7.269, 22.681], [5.66, 9.018, 24.5], [4.682, 3.974, 18.11], [3.248, 10.768, 22.497], [5.74, 2.126, 18.467], [4.45, 5.455, 14.332], [8.902, 4.42, 18.01], [7.781, 6.477, 18.386], [8.466, 9.017, 24.441], [4.914, 1.51, 16.586], [10.29, 7.633, 19.66], [1.843, 9.021, 22.981], [3.355, 8.963, 17.275], [3.215, 2.018, 24.451], [3.564, 10.841, 20.39], [2.108, 9.168, 20.801], [4.512, 7.268, 24.077], [10.235, 10.846, 19.654], [7.095, 5.52, 22.974], [7.049, 5.642, 20.739], [10.907, 9.021, 24.504], [5.662, 5.519, 24.502], [3.218, 9.021, 24.452], [5.002, 10.729, 18.872], [9.641, 5.151, 19.719], [9.755, 10.768, 24.072], [3.252, 7.272, 22.496], [0.724, 3.77, 22.683], [5.971, 10.77, 22.684], [1.827, 3.857, 19.005], [9.757, 3.769, 24.073], [4.393, 4.551, 16.078], [0.878, 9.236, 19.128], [5.658, 2.019, 24.504], [3.317, 3.858, 20.395], [8.465, 2.021, 24.437], [10.905, 2.019, 24.501], [8.469, 6.999, 20.353], [2.209, 7.432, 18.93], [8.468, 5.522, 24.45], [7.258, 8.568, 20.753], [7.088, 2.02, 22.972], [8.499, 3.777, 22.489], [6.184, 9.162, 19.152], [0.727, 7.271, 22.688], [10.909, 5.518, 24.503], [2.006, 2.046, 20.886], [1.842, 2.02, 22.979], [9.756, 7.267, 24.075], [7.214, 11.898, 19.852], [0.933, 2.2, 14.328], [7.091, 9.02, 22.971], [4.643, 9.113, 20.689], [0.958, 5.845, 19.2], [6.287, 3.645, 15.328], [4.339, 7.962, 15.066], [3.25, 3.766, 22.497], [3.551, 7.415, 20.435], [5.972, 3.77, 22.684], [6.01, 5.498, 18.959], [5.828, 6.19, 16.74], [1.218, 0.702, 13.384], [10.795, 5.278, 17.301], [8.29, 6.31, 11.667], [7.783, 2.994, 14.83], [2.782, 3.603, 15.541], [5.397, 10.576, 14.242], [6.856, 7.098, 14.424], [8.938, 3.255, 16.061], [6.026, 10.835, 15.946], [10.966, 9.473, 17.223], [7.458, 7.194, 16.073], [7.112, 3.804, 18.494], [2.023, 5.618, 20.878], [7.676, 1.365, 14.54], [9.652, 2.569, 18.472], [6.0, 8.95, 16.795], [5.06, 7.455, 18.792], [0.555, 7.228, 15.506], [8.297, 3.735, 13.46], [0.443, 9.904, 14.323], [8.588, 8.623, 15.857], [8.492, 11.302, 18.781], [3.013, 0.536, 13.183], [5.345, 6.706, 13.418], [4.307, 7.743, 16.705], [10.353, 8.891, 15.683], [4.509, 2.248, 20.235]]}, "run_times": ["melt and quench of 2 cells with the learned potential PET-MAD, 64 runs (171 atoms): 2,274 to 5,690 s each on 4 vCPUs (AMD EPYC, Intel Xeon).", "r²SCAN relaxation, 128 runs (171 atoms): 137 to 883 s each on 16 vCPUs (AMD EPYC, Intel Xeon).", "HSE06 single point, 3 runs (171 atoms): 1,009 to 1,162 s each on 16 vCPUs (AMD EPYC)."]}